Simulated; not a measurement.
{"formula": "SrSc2O4", "space_group": "Pnma", "property": "point defect", "of": {"defect": "Li on Sr's site"}, "method": {"name": "DD-RSH-CAM supercell at one k-point, with the atoms held where r²SCAN left them after a search in PBEsol, and corrected for its size", "program": "VASP 6.6.1, with our DFT code for the band gap and the permittivities, and pydefect 0.10.1 for the correction", "known_error": "Four deep acceptors' levels were 0.4 to 1.2 eV deeper than measured."}, "notes": ["Charges from +1 to −1 were calculated, in a supercell of 84 atoms whose images lie 9.6 Å apart. There, at one mean-value k-point, away from Γ, VASP relaxed nine defect structures with PBEsol, and then, with r²SCAN, the best at each charge that the defect held. A relaxation stops, often at its first step in the second functional, once it is predicted to gain under 4 meV more in the first or 8 meV in the second, and that gain is counted. One that runs out of steps may have up to 50 meV left. The size correction (after Kumagai and Oba) uses a static permittivity of 16 to 21 by axis.", "This Li has no valence electron left to give once the defect's charge is −1, so at +1 the further holes are on the host's atoms. Only the nearest neighbours are listed, so longer bonds may be left out.", "In our tests on nine oxides of Zn, Cd or main-group metals, DD-RSH-CAM's gap was always wider than the measured one, by 0.7 eV on average. So this gap may be too wide, and levels may lie nearer one edge or both than is given.", "The remaining notes are on the crystal's structure and ground state.", "The gap in r²SCAN is typically 20 to 30% too narrow, by our tests."], "caution": "Some of these results are doubtful; see the notes after them.", "structure": {"cell": {"a": 9.696, "b": 3.186, "c": 11.295}, "sites": [["Sr", "4c", 0.2447, 0.25, 0.1537], ["Sc", "4c", 0.0697, 0.25, 0.39], ["Sc", "4c", 0.0787, 0.25, 0.8939], ["O", "4c", 0.0745, 0.25, 0.5737], ["O", "4c", 0.2925, 0.25, 0.8403], ["O", "4c", 0.3835, 0.25, 0.5205], ["O", "4c", 0.4782, 0.25, 0.2834]], "relaxed_in": "r²SCAN", "starting_structure": "a calculated one from the Alexandria database"}, "values": {"host_band_gap_eV": 6.53, "stable_charges": [1, -1], "further_charges_may_be_stable": true, "transition_levels": [{"charges": "+1/-1", "above_valence_band_eV": 1.55, "below_conduction_band_eV": 4.98}]}, "ground_state": {"method": "r²SCAN", "program": "our DFT code", "energy_above_hull_meV_per_atom": 0, "magnetic_order": "none"}, "notes_on_the_results": {"notes": ["VASP then ran DD-RSH-CAM on three of the defect's structures and on the perfect cell, with the atoms held. Those are the states that were stable in r²SCAN or might become so, and the hybrid hasn't tested any other charge. The valence-band top is the perfect cell's highest level, moved by r²SCAN's step from its k-point to the true top, and the gap of 6.5 eV is DD-RSH-CAM's by our DFT code. DD-RSH-CAM's share of exact exchange falls from 100% at short range to 24% at long range, which is the inverse of the crystal's electronic permittivity, and is half way between at 0.3 Å.", "As the Fermi level rises through the gap, the defect's charge goes from +1 to −1. (+1/−1) lies 1.55 eV above the valence-band top and 4.98 eV below the conduction-band bottom. It takes more than one electron at once, but there the charge 0 lies 0.08 eV higher, so near that a negative U isn't shown.", "Counting from the valence-band top, the study from r²SCAN's energies, in HSE06's gap of 5.2 eV, has (+1/0) at 0.52 eV; (0/−1) at 0.66 eV. That puts (+1/0) 4.64 eV and (0/−1) 4.50 eV below HSE06's conduction-band bottom. That study's energy at a charge of 0 isn't plain r²SCAN's, whose self-interaction tends to spread a carrier. The trapped hole's energy is taken from its orbital, as calculated in the same structure without that carrier.", "At a charge of −1, it has 4 O at 2.12 to 2.26 Å, where Sr had 8 O at 2.52 to 2.70 Å (of which 4 O are now 3.22 to 3.57 Å away), and lies 0.9 Å off the site. At a charge of +1, it has 5 O at 1.92 to 2.69 Å, where Sr had 8 O at 2.52 to 2.70 Å (of which 3 O are now 3.02 to 3.31 Å away), and lies 0.6 Å off the site, and one O atom has moved 1.2 Å off its site, and two O have formed a bond of 1.52 Å.", "At a charge of +1, DD-RSH-CAM leaves a force of 1.4 eV/Å, net of any in the perfect cell, on an atom, so that state might gain up to some tenths of an eV by relaxing. With self-interaction taken out, the study in r²SCAN traps a hole 0.66 eV from the valence-band top, at a charge of 0. Methods can differ by half an eV or more on such a carrier, even on one structure.", "The remaining notes are on the crystal's structure and ground state.", "Only estimates put some other structures of this formula higher, so one may still be lower. They rest partly on a stored DFT result in ABINIT's r²SCAN, shifted by a fit to the scale of our DFT code's r²SCAN, and partly on a structure that a learned potential relaxed, and DFT didn't."]}, "run_times": {"this_property": ["Our DFT code, r²SCAN DFPT permittivity and Born charges with their ground state (28 atoms, 24 k-points, further k-points of its own for the field's response): 25 s on 16 vCPUs (AMD EPYC).", "Our DFT code, RPA@r²SCAN dielectric matrix at one q-point with its ground state (28 atoms, 3 k-points, 1,456 empty bands, 150 eV screening cutoff): 47 s on 16 vCPUs (AMD EPYC).", "Our DFT code, DD-RSH-CAM single point (28 atoms, 24 k-points): 2.1 min on 16 vCPUs (AMD EPYC).", "Our DFT code, DD-RSH-CAM's screened stand-in single point with band energies (28 atoms, 24 k-points, bands at 1 k-point): 2.5 min on 16 vCPUs (AMD EPYC).", "Our DFT code, r²SCAN single point (28 atoms, 24 k-points): 12 s on 4 vCPUs (AMD EPYC).", "Our DFT code, HSE06 single point with band energies (28 atoms, 24 k-points, bands at 1 k-point): 1.9 min on 16 vCPUs (AMD EPYC).", "Our DFT code, r²SCAN single point with band energies (28 atoms, 81 k-points, bands at 4 k-points): 7 s on 16 vCPUs (AMD EPYC).", "Our DFT code, r²SCAN DFPT Γ-point phonons, permittivity and Born charges with their ground state (28 atoms, 24 k-points, further k-points of its own for the field's response): 60 s on 16 vCPUs (AMD EPYC).", "pydefect, finite-size charge corrections, 18 runs: 2 to 5 s each on 4 vCPUs (AMD EPYC), summing to 58 s.", "Its runs, timed or not, include those on the perfect crystal, and the semilocal search for the defect's structures."]}}